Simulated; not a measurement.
{"formula": "Cs2NaLuI6", "space_group": "Fm-3m", "property": "band gap", "method": {"name": "HSE06, without phonons or spin–orbit coupling, but for the values that name the coupling", "program": "dft"}, "notes": ["The change that spin–orbit coupling makes to the gap is from HSE06 made self-consistent with it."], "structure": {"cell": {"a": 12.016}, "sites": [["Cs", "8c", 0.25, 0.25, 0.25], ["Na", "4a", 0, 0, 0], ["Lu", "4b", 0.5, 0.5, 0.5], ["I", "24e", 0.255, 0, 0]], "relaxed_in": "r²SCAN+rVV10", "starting_structure": "a guess, made by putting other elements into another crystal's structure, and relaxing or resizing it with learned potentials"}, "values": {"band_gap_eV": 4.41, "gap_type": "direct", "valence_top_at": "Γ", "conduction_bottom_at": "Γ", "least_direct_gap_eV": 4.41, "band_gap_with_spin_orbit_eV": 4.15, "least_direct_gap_with_spin_orbit_eV": 4.15}, "ground_state": {"method": "r²SCAN+rVV10", "program": "dft", "energy_above_hull_meV_per_atom": 11, "band_gap_eV": 3.79, "band_gap_with_spin_orbit_eV": 3.54, "magnetic_order": "none"}, "notes_on_the_results": {"on_the_method": {"known_error": "In our tests on ten ionic halides to which it gave 4 to 6 eV, HSE06 was 1.1 to 2.6 eV narrower than the measured band gap."}}, "run_times": {"this_property": ["HSE06 single point with band energies (10 atoms, 16 k-points, bands at 2 k-points): 19 s on 16 vCPUs (Intel Xeon).", "HSE06 single point (10 atoms, 2×2×2 k-mesh): 5 s on 16 vCPUs (AMD EPYC).", "HSE06+SOC single point (10 atoms, 2×2×2 k-mesh): 78 s on 16 vCPUs (Intel Xeon).", "Together these used 27 vCPU-minutes."]}}